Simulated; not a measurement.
{"formula": "CaAg3Al5", "space_group": "Cmcm", "property": "Bader charges", "method": {"name": "r²SCAN, with Bader's analysis of the density", "program": "our DFT code", "known_error": "In our tests on over 100 crystals, our DFT code's and VASP's mean charges of an element differed by 0.01 e in the median, and by about 0.3 e at most, in perchlorates, where our DFT code's match a calculation with all the electrons."}, "notes": ["Sites are numbered by element in the order of the structure's list, and are given only where an element's atoms differ by 0.05 e or more.", "A Bader charge is not an oxidation state: in a salt it's usually smaller, and in an alloy it also counts how the atoms share the space.", "Our own script averages the atoms' charges, and gives any maximum of the density on a bond between two like atoms of a non-metal or metalloid to those atoms.", "Electrons between the atoms, as in an electride, count as an atom's unless the density has a maximum there."], "structure": {"cell": {"a": 4.027, "b": 13.291, "c": 13.16}, "sites": [["Ca", "4c", 0, 0.1435, 0.25], ["Ag", "4c", 0, 0.8507, 0.25], ["Ag", "8f", 0, 0.3853, 0.5577], ["Al", "4a", 0, 0, 0], ["Al", "8f", 0, 0.1945, 0.5595], ["Al", "8f", 0, 0.4375, 0.1479]], "relaxed_in": "r²SCAN", "starting_structure": "a calculated one from the Alexandria database"}, "values": {"mean_charges_e": {"Ca": 1.45, "Ag": -1.99, "Al": 0.9}, "charges_of_unlike_sites_e": {"Ag1": -1.88, "Ag2": -2.05, "Al1": 0.83, "Al2": 1.06, "Al3": 0.78}, "mean_basin_volumes_Å3": {"Ca": 15.9, "Ag": 30.8, "Al": 13.5}}, "ground_state": {"method": "r²SCAN", "program": "our DFT code", "energy_above_hull_meV_per_atom": 78, "magnetic_order": "none"}, "run_times": {"this_property": ["Our DFT code, r²SCAN single point with Bader charges (18 atoms, 288 k-points): 26 s on 16 vCPUs (Intel Xeon)."]}}